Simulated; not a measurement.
{"formula": "NaSi3BO8", "space_group": "P-1", "property": "effective masses", "method": {"name": "r²SCAN without spin–orbit coupling or phonons, as the bare bands' conductivity masses, averaged over each edge's carriers at 300 K", "program": "The DFT code and BoltzTraP2 26.3.1", "known_error": "We have no test on bands as narrow as its holes', whose masses depend strongly on the functional, and whose real carriers often hop as small polarons, while in our tests the electrons' masses of 12 semiconductors were 8% off HSE06's."}, "notes": ["A carrier's mass is the harmonic mean over directions.", "The distance to the next band is the least at one k-point, among the states within 0.1 eV of the edge.", "A density-of-states mass gives the effective density of states at 300 K, and can lie under the conductivity mass where a band isn't parabolic.", "Coordinates of k are in the reciprocal axes of the conventional cell.", "The remaining notes are on the crystal's structure and ground state.", "The gap in r²SCAN is typically 20 to 30% too narrow, by our tests."], "structure": {"cell": {"a": 6.818, "b": 7.194, "c": 7.441, "alpha": 115.37, "beta": 100.68, "gamma": 107.03}, "sites": [["Na", "2i", 0.1322, 0.2629, 0.2483], ["Si", "2i", 0.2096, 0.8161, 0.1964], ["Si", "2i", 0.3192, 0.8028, 0.6009], ["Si", "2i", 0.3541, 0.5471, 0.8192], ["B", "2i", 0.2216, 0.173, 0.8523], ["O", "2i", 0.0035, 0.143, 0.8722], ["O", "2i", 0.2035, 0.7085, 0.3491], ["O", "2i", 0.2119, 0.9427, 0.7492], ["O", "2i", 0.2349, 0.6506, 0.982], ["O", "2i", 0.2721, 0.2801, 0.7303], ["O", "2i", 0.2748, 0.571, 0.6101], ["O", "2i", 0.3827, 0.3103, 0.0735], ["O", "2i", 0.4181, 0.0619, 0.3256]], "relaxed_in": "r²SCAN", "starting_structure": "a measured one from the Crystallography Open Database"}, "values": {"electron_mass_mₑ": 0.52, "electron_masses_by_direction_mₑ": {"at 10° from c": 0.5, "at 14° from the normal to the ac plane": 0.52, "at 20° from [1−10]": 0.53}, "electron_density_of_states_mass_mₑ": 0.51, "effective_density_of_conduction_states_at_300_K_per_cm3": 9.2e+18, "conduction_bottom_at": "Γ", "distance_to_the_next_conduction_band_eV": 2.35, "hole_mass_mₑ": 19, "hole_masses_by_direction_mₑ": {"at 10° from b": 11, "at 15° from [111]": 22, "at 13° from [10−1]": 46}, "hole_density_of_states_mass_mₑ": 12, "effective_density_of_valence_states_at_300_K_per_cm3": 1e+21, "valence_top_at": "zone-boundary point k = (0.5, −0.5, 0)", "distance_to_the_next_valence_band_eV": 0.04}, "ground_state": {"method": "r²SCAN", "program": "dft", "energy_above_hull_meV_per_atom": 0, "magnetic_order": "none"}, "run_times": {"this_property": ["r²SCAN single point with band energies, 5 runs (26 atoms, 36 k-points): from 13 s (bands at 199 k-points) to 32 s (bands at 320 k-points) on 16 vCPUs (AMD EPYC), summing to 95 s.", "BoltzTraP2, band interpolation and Boltzmann transport (26 atoms, 4 bands, 494 irreducible k-points): 8 s on 4 vCPUs (AMD EPYC).", "Together these used 26 vCPU-minutes."]}}